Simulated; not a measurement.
{"formula": "Ca4Bi2O", "space_group": "I4/mmm", "property": "point defect", "of": {"defect": "Bi on O's site"}, "method": {"name": "DD-RSH-CAM supercell at one k-point, with the atoms held where r²SCAN+rVV10 left them after a search in PBEsol, and corrected for its size", "program": "VASP 6.6.1, with our DFT code for the band gap and the permittivities, and pydefect 0.10.1 for the correction", "known_error": "This sort of defect wasn't checked systematically, but donors' levels deeper than 0.1 eV were 0.4 eV from measured ones on average, and anion vacancies' 0.2 eV."}, "notes": ["Charges from +3 to −1 were calculated, in a supercell of 49 atoms whose images lie 10.5 Å apart. There, at one mean-value k-point, away from Γ, VASP relaxed 14 defect structures with PBEsol, and then, with r²SCAN+rVV10, the best at each charge that the defect held. A relaxation stops, often at its first step in the second functional, once it is predicted to gain under 4 meV more in the first or 8 meV in the second, and that gain is counted. One that runs out of steps may have up to 50 meV left. The size correction (after Kumagai and Oba) uses a static permittivity of 18 to 44 by axis.", "In our tests on nine oxides of Zn, Cd or main-group metals, DD-RSH-CAM's gap was always wider than the measured one, by 0.7 eV on average. So this gap may be too wide, and levels may lie nearer one edge or both than is given.", "The remaining notes are on the crystal's structure and ground state.", "Without spin–orbit coupling, the gap in r²SCAN+rVV10 of a compound of Pb, Bi or Po can be far wider than the real one, as it is in PbTe and Bi₂Te₃.", "With spin–orbit coupling a gap in r²SCAN+rVV10 is usually too narrow, so it needn't be nearer the real one than the gap without."], "caution": "Some of these results are doubtful; see the notes after them.", "structure": {"cell": {"a": 4.715, "c": 16.432}, "sites": [["Ca", "4c", 0, 0.5, 0], ["Ca", "4e", 0, 0, 0.1632], ["Bi", "4e", 0, 0, 0.3594], ["O", "2a", 0, 0, 0]], "relaxed_in": "r²SCAN+rVV10", "starting_structure": "a calculated one from the Materials Project"}, "values": {"host_band_gap_eV": 1.55, "stable_charges": null, "transition_levels": [{"charges": "+3/0", "above_valence_band_eV": null, "below_conduction_band_eV": null}, {"charges": "0/-1", "above_valence_band_eV": 1.12, "below_conduction_band_eV": 0.43}]}, "ground_state": {"method": "r²SCAN+rVV10", "program": "our DFT code", "energy_above_hull_meV_per_atom": 0, "magnetic_order": "none"}, "notes_on_the_results": {"notes": ["VASP then ran DD-RSH-CAM on five of the defect's structures and on the perfect cell, with the atoms held. Those are the states that were stable in r²SCAN or might become so, and the hybrid hasn't tested any other charge. The valence-band top is the perfect cell's highest level, moved by r²SCAN's step from its k-point to the true top, and the gap of 1.5 eV is DD-RSH-CAM's by our DFT code. These values leave out spin–orbit coupling, which narrows the ground state's gap by 0.52 eV. DD-RSH-CAM's share of exact exchange falls from 100% at short range to 12% at long range, which is the inverse of the crystal's electronic permittivity, and is half way between at 0.4 Å.", "The study in r²SCAN has these doubts. The closed shell at a charge of +1 came out unstable beside a stable open one, from whose structure it wasn't started. So a lower form or spin of it may have been missed, and its energy and levels aren't settled. That charge may be the lowest in mid-gap, so the energy there isn't settled. The hybrid ran only on its structures, so a level beside a charge of +1 isn't settled here either.", "As the Fermi level rises through the gap, the defect's charge seems to go from +3 to 0, then −1. (+3/0) isn't settled, and came out 0.63 eV above the valence-band top and 0.92 eV below the conduction-band bottom. It takes more than one electron at once (negative U), and there the charge +2 lies 0.05 eV higher and +1 lies 0.23 eV higher. (0/−1) lies 1.12 eV above the valence-band top and 0.43 eV below the conduction-band bottom.", "Counting from the valence-band top, the study from r²SCAN+rVV10's energies, in HSE06's gap of 1.4 eV, has (+3/0) at 0.51 eV; (0/−1) at 1.04 eV. That puts (+3/0) 0.91 eV and (0/−1) 0.39 eV below HSE06's conduction-band bottom. Not all of that study's levels are settled.", "At a charge of −1, it has 2 Bi at 2.89 to 3.46 Å and 6 Ca at 2.95 to 3.52 Å, where O had 6 Ca at 2.36 to 2.68 Å (of which 3 Ca are now 4.86 to 5.95 Å away), and lies 3.6 Å off the site, and one Bi atom has moved 1.5 Å away from the defect's site. At a charge of 0, with one unpaired electron and 66% of the atoms' spin on one Bi and five Ca, it has 2 Bi at 2.90 to 3.42 Å and 5 Ca at 2.94 to 3.44 Å, where O had 6 Ca at 2.36 to 2.68 Å (of which 3 Ca are now 4.77 to 5.91 Å away), and lies 3.5 Å off the site, and one Bi atom has moved 1.5 Å away from the defect's site. At a charge of +3, it has 5 Ca at 3.00 to 3.52 Å and 2 Bi at 3.06 to 3.10 Å, where O had 6 Ca at 2.36 to 2.68 Å (of which 1 Ca is now 5.07 Å away), and lies 2.2 Å off the site, and one Ca atom has moved 2.4 Å away from the defect's site.", "At a charge of −1, 0 and +3 it has moved so far that it is really an interstitial beside a vacancy. Only the nearest neighbours are listed, so longer bonds may be left out."]}, "run_times": {"this_property": ["Our DFT code, r²SCAN DFPT permittivity and Born charges with their ground state (7 atoms, 147 k-points, 1,176-point k-mesh for the density and further k-points of its own for the field's response): 1.7 min on 16 vCPUs (AMD EPYC).", "Our DFT code, RPA@r²SCAN dielectric matrix at one q-point with its ground state (7 atoms, 9 k-points, 762 empty bands, 150 eV screening cutoff): 11 s on 16 vCPUs (AMD EPYC).", "Our DFT code, DD-RSH-CAM single point (7 atoms, 147 k-points): 66 s on 16 vCPUs (AMD EPYC).", "Our DFT code, DD-RSH-CAM's screened stand-in single point with band energies (7 atoms, 147 k-points, bands at 3 k-points): 95 s on 16 vCPUs (AMD EPYC).", "Our DFT code, r²SCAN single point, 2 runs (7 atoms): 5 s (75 k-points) and 6 s (243 k-points) on 4 vCPUs (AMD EPYC).", "Our DFT code, r²SCAN single point with band energies, 4 runs (7 atoms): from 5 s (75 k-points, bands at 12 k-points) to 8 s (75 k-points, bands at 39 k-points) on 4 vCPUs (AMD EPYC), summing to 25 s.", "Our DFT code, HSE06 single point with band energies (7 atoms, 147 k-points, bands at 3 k-points): 61 s on 16 vCPUs (AMD EPYC).", "Our DFT code, r²SCAN DFPT Γ-point phonons, permittivity and Born charges with their ground state (7 atoms, 147 k-points, 1,176-point k-mesh for the density and further k-points of its own for the field's response): 82 s on 16 vCPUs (AMD EPYC).", "Our DFT code, r²SCAN DFPT Γ-point phonons with their ground state (7 atoms, 512 k-points): 41 s on 16 vCPUs (AMD EPYC).", "pydefect, finite-size charge corrections, 19 runs: 2 to 4 s each on 4 vCPUs, summing to 52 s.", "Its runs, timed or not, include those on the perfect crystal, and the semilocal search for the defect's structures."]}}